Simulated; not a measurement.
{"formula": "Ra3Ga3NbSi2O14", "space_group": "P321", "property": "relaxed structure and formation energy", "method": {"name": "r²SCAN", "program": "dft", "known_error": "On oxides and halides in our tests, it missed measured formation enthalpies by 0.07 eV per atom and volumes by 1% on average."}, "notes": ["A learned potential took the relaxation's first steps, and DFT finished it. No distortion of lower symmetry was looked for, except any that an order of spins or orbitals brings, so the crystal may be unstable against one.", "The values with spin–orbit coupling rest on a further run, with no atom moved. All the others leave it out.", "The hull is built from a list of measured and predicted phases of these elements, in the same method. Most of those were relaxed by a learned potential and then loosely by DFT, which in a few left the potential's cell as it was.", "In our tests the cohesive energies of 22 transition metals missed by 0.4 eV per atom on average, and a compound carries its elements' errors in proportion.", "A label such as O1 counts that element's sites, in the structure's order.", "Our list of phases has no other structure of this formula, so none was compared.", "Nearly all the compounds of Ra from which the hull is built are copies of like elements' compounds, so a missing competing phase is likelier than usual.", "Radium has no stable isotope, so this crystal is radioactive.", "In a wide-gap oxide of Ti, V, Nb, Ta, Mo or W, the gap in r²SCAN is typically 0 to 15% below the measured edge of absorption, by our tests."], "values": {"formation_energy_eV_per_atom": -2.828, "energy_above_hull_meV_per_atom": 0, "cohesive_energy_eV_per_atom": 5.8, "band_gap_eV": 3.96, "gap_is_direct": false, "least_direct_gap_eV": 4.06, "density_g_per_cm3": 6.13, "volume_Å3_per_atom": 14.85, "magnetic_order": "none", "formation_energy_with_spin_orbit_eV_per_atom": -2.827, "band_gap_with_spin_orbit_eV": 3.94, "least_direct_gap_with_spin_orbit_eV": 3.95, "dimensions_of_bonding": 3, "is_polar": false, "nearest_neighbours_Å": {"Si–O": 1.59, "Ga–O": 1.82, "Nb–O": 1.99, "Ra–O": 2.78}, "neighbours": {"Ra": "8 O at 2.78 to 3.08 Å", "Ga": "4 O (2 at 1.82 and 2 at 1.88 Å) [GaO₄ tetrahedron, angles 105 to 127°]", "Nb": "6 O at 1.99 Å [NbO₆ octahedron]", "Si": "4 O (1 at 1.59 and 3 at 1.65 Å) [SiO₄ tetrahedron, angles 106 to 113°]", "O1": "1 Si at 1.59 Å and 3 Ra at 2.79 Å", "O2": "1 Ga at 1.82 Å, 1 Nb at 1.99 Å (Ga–O–Nb 129°) and 1 Ra at 2.78 Å", "O3": "1 Si at 1.65 Å, 1 Ga at 1.88 Å (Si–O–Ga 135°) and 2 Ra at 2.83 and 3.08 Å"}, "shortest_distances_of_other_pairs_Å": {"Ga–Si": 3.26, "Ga–Nb": 3.45, "Ra–Si": 3.64, "Ra–Nb": 3.73, "Ra–Ga": 3.77, "Ga–Ga": 3.86}, "lowest_mixture_of_other_formulas": [{"formula": "RaGa2Si2O8", "space_group": "C2/c", "share_of_atoms": 0.424, "formation_energy_eV_per_atom": -2.765, "structure_is_by_analogy": true}, {"formula": "Ra5Nb4O15", "space_group": "P-3m1", "share_of_atoms": 0.261, "formation_energy_eV_per_atom": -3.122, "structure_is_by_analogy": true}, {"formula": "Ra2Ga6O11", "space_group": "Pnnm", "share_of_atoms": 0.206, "formation_energy_eV_per_atom": -2.333, "structure_is_by_analogy": true}, {"formula": "RaSiO3", "space_group": "P2_12_12_1", "share_of_atoms": 0.109, "formation_energy_eV_per_atom": -3.17, "structure_is_by_analogy": true}], "energy_above_that_mixture_meV_per_atom": -15}, "structure": {"cell": {"a": 8.654, "c": 5.265}, "sites": [["Ra", "3e", 0.431, 0, 0], ["Ga", "3f", 0.7427, 0, 0.5], ["Nb", "1a", 0, 0, 0], ["Si", "2d", "1/3", "2/3", 0.4885], ["O", "2d", "1/3", "2/3", 0.7912], ["O", "6g", 0.1001, 0.8861, 0.7756], ["O", "6g", 0.1788, 0.7032, 0.3671]], "relaxed_in": "r²SCAN", "before_relaxation": {"source": "a guess, made by putting other elements into another crystal's structure, with its cell estimated from like compounds, by learned potentials and a fit to DFT's volumes", "space_group": "P321", "cell": {"a": 8.662, "c": 5.302}, "sites": [["Ra", "3e", 0.4376, 0, 0], ["Ga", "3f", 0.7484, 0, 0.5], ["Nb", "1a", 0, 0, 0], ["Si", "2d", "1/3", "2/3", 0.4914], ["O", "2d", "1/3", "2/3", 0.7933], ["O", "6g", 0.1033, 0.8887, 0.7771], ["O", "6g", 0.1812, 0.7082, 0.3739]]}}, "notes_on_the_results": {"notes": ["Through its 8 O, Ra shares edges with 4 Ra, 1 Nb and 2 Si, and corners with 6 Ga and 2 Si. Through its 4 O, Ga shares corners with 6 Ra, 2 Nb and 2 Si. Through its 6 O, Nb shares edges with 3 Ra, and corners with 6 Ga. Through its 4 O, Si shares edges with 3 Ra, and corners with 3 Ra and 3 Ga.", "The formation energy is relative to bcc Ra, α-Ga, bcc Nb, diamond Si and O₂ molecules.", "The relaxed crystal is itself among the listed phases, one built by analogy with a form of Ba₃Ga₃NbSi₂O₁₄.", "No moments survive from a start with parallel spins.", "The band gap is indirect, from K to Γ. The least direct gap lies at K."]}, "run_times": {"relaxation_and_ground_state": ["The learned potential PET-MAD, first guess at the structure, which DFT may not use (23 atoms): 18 s on 4 vCPUs (AMD EPYC).", "r²SCAN single point, 3 runs (23 atoms): from 47 s (36 k-points) to 2.5 min (36 k-points, spin-polarised) on 4 vCPUs (Intel Xeon), summing to 5.0 min.", "r²SCAN relaxation (23 atoms, 36 k-points, 7 steps): 75 s on 16 vCPUs (Intel Xeon).", "r²SCAN single point with band energies (23 atoms, 36 k-points, bands at 58 k-points): 38 s on 16 vCPUs (Intel Xeon).", "r²SCAN single point with band energies (23 atoms, 36 k-points, bands at 17 k-points): 88 s on 4 vCPUs (Intel Xeon).", "r²SCAN+SOC single point with band energies (23 atoms, 36 k-points, bands at 9 k-points): 54 s on 16 vCPUs (AMD EPYC).", "Together these used 71 vCPU-minutes."]}}